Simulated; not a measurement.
{"formula": "SrSiO3", "space_group": "C2/c", "property": "point defect", "of": {"defect": "interstitial H"}, "method": {"name": "r²SCAN supercell at one k-point, searched from several starting structures in PBEsol, corrected for its size, and set against HSE06's band edges", "program": "VASP 6.6.1, with our DFT code for the band edges and the permittivity, and pydefect 0.10.1 for the correction", "known_error": "Hydrogen's levels were 0.07 eV from measured ones on average in eight semiconductors, though in wide gaps it came out deep where a shallow state is also seen; formation energies were 0.5 eV off for Schottky and Frenkel pairs, nearly all in halides, and a like calculation of neutral oxygen vacancies was 0.8 eV off."}, "notes": ["Charges from +1 to −1 were calculated, in a supercell of 90 atoms whose images lie 10.9 Å apart. There, at one mean-value k-point, away from Γ, VASP relaxed eleven defect structures with PBEsol, and then, with r²SCAN, the best at each charge that the defect held. A relaxation stops, often at its first step in the second functional, once it is predicted to gain under 4 meV more in the first or 8 meV in the second, and that gain is counted. One that runs out of steps may have up to 50 meV left. The size correction (after Kumagai and Oba) uses a static permittivity of 6.4 to 7.6 by axis.", "Only its likeliest places were calculated, so a lower one may have been missed. Only the nearest neighbours are listed, so longer bonds may be left out. HSE06 often makes so wide a gap too narrow, by a few tenths of an eV or, in the widest, by over 2 eV, so levels may lie further from one edge or both than is given, and one just inside the true gap may be missed. The edges' error also passes into the formation energies of charged states, and of those with a shallow or localised carrier.", "The remaining notes are on the crystal's structure and ground state.", "The gap in r²SCAN is typically 20 to 30% too narrow, by our tests."], "values": {"host_band_gap_eV": 6.42, "stable_charges": [1, -1], "transition_levels": [{"charges": "+1/-1", "above_valence_band_eV": 4.26, "below_conduction_band_eV": 2.16}], "formation_energy_with_fermi_level_at_valence_band_top_eV": {"+1": -2.07, "0": 2.92, "-1": 6.45}, "formation_energy_with_fermi_level_in_mid_gap_eV": 1.14, "growth_for_these_energies": {"favours_the_defect": "most", "chemical_potentials_from_elements_at_0_K_eV": {"H": -0.71}, "in_equilibrium_with": ["H₂ gas at 1000 K and 1 bar"]}}, "structure": {"cell": {"a": 12.346, "b": 7.152, "c": 10.892, "beta": 111.61}, "sites": [["Sr", "4c", 0.25, 0.25, 0], ["Sr", "8f", 0.0869, 0.2404, 0.4991], ["Si", "4e", 0, 0.8316, 0.25], ["Si", "8f", 0.1239, 0.4579, 0.2463], ["O", "4e", 0, 0.3686, 0.25], ["O", "8f", 0.0472, 0.0654, 0.8892], ["O", "8f", 0.1067, 0.3105, 0.7482], ["O", "8f", 0.127, 0.4079, 0.105], ["O", "8f", 0.2224, 0.4059, 0.3846]], "relaxed_in": "r²SCAN", "starting_structure": "a measured one from the Crystallography Open Database"}, "ground_state": {"method": "r²SCAN", "program": "our DFT code", "energy_above_hull_meV_per_atom": 0, "magnetic_order": "none"}, "notes_on_the_results": {"notes": ["Aligned by the mean electrostatic potential, HSE06's valence-band top lies 0.80 eV below r²SCAN's, and its conduction-band bottom 0.29 eV above r²SCAN's, whose gap is 5.32 eV with the supercell's settings. Unless it is said below, a deep level stays put while those edges move, so its depth changes by that edge's shift.", "The level (+1/−1) takes more than one electron at once (negative U), and there the charge 0 lies 0.73 eV higher.", "At a charge of +1, it has 1 O at 1.01 Å. At a charge of −1, it has 1 Si at 1.61 Å.", "H₂ is taken as no richer than at 1000 K and 1 bar, and all else is at 0 K. Steam and hydrogen's other gaseous compounds are counted only as solids at 0 K, so in a crystal that hydrogen reduces easily the true formation energy is higher. With the Fermi level less than 2.07 eV above the valence-band top its energy is below zero, so it would form until it had pushed the Fermi level back."]}, "run_times": {"this_property": ["Our DFT code, r²SCAN single point (30 atoms, 24 k-points): 13 s on 4 vCPUs (AMD EPYC).", "Our DFT code, HSE06 single point with band energies (30 atoms, 15 k-points, bands at 1 k-point): 87 s on 16 vCPUs (AMD EPYC).", "Our DFT code, r²SCAN single point with band energies (30 atoms, 48 k-points, bands at 4 k-points): 8 s on 16 vCPUs (AMD EPYC).", "Our DFT code, r²SCAN DFPT Γ-point phonons, permittivity and Born charges with their ground state (30 atoms, 24 k-points, further k-points of its own for the field's response): 66 s on 16 vCPUs (AMD EPYC).", "pydefect, finite-size charge corrections, 11 runs: 2 to 3 s each on 4 vCPUs (Intel Xeon), summing to 28 s.", "Its runs, timed or not, include those on the perfect crystal, and any on an element, but not those behind its hull of competing phases."]}}